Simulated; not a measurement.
{"formula": "CrRuPt2", "space_group": "P4/mmm", "property": "plasma frequency and Fermi velocity", "method": {"name": "r²SCAN", "program": "The DFT code and BoltzTraP2 26.3.1", "known_error": "In our tests on 28 metals, its plasma frequencies missed the measured ones by 13% in the median and were mostly too high, most of all in the magnets Fe and FeSn, at 1.7 and 2.6 times the measured."}, "notes": ["BoltzTraP2 interpolated the bands from 320 irreducible k-points. The sums over the Fermi surface are at 300 K, without spin–orbit coupling. The plasma frequency is Drude's, unscreened. All electrons are taken to have one mean free path λ, which isn't calculated. Correlations that make electrons heavier are left out.", "These are the figures of the magnetic order that is given, and can change much with that order.", "The remaining notes are on the crystal's structure and ground state.", "r²SCAN puts the magnetic metals Cr, Fe and Co too low in energy beside many of their compounds, so one that has been made can seem unstable, most of all where that element is among its competing phases.", "The magnetic orders were compared without spin–orbit coupling, which is strong on Ru, and can change which is lowest.", "r²SCAN can give a metal moments that are too large, or that the real one lacks, and can choose the wrong order."], "values": {"plasma_frequency_eV": 5.67, "rms_fermi_velocity_1e5_m_per_s": 4.17, "resistivity_times_mean_free_path_1e-16_ohm_m2": 7.09, "lowest_plasma_frequency_eV": 5.51, "highest_plasma_frequency_eV": 5.97, "resistivity_times_mean_free_path_along_best_axis_1e-16_ohm_m2": 6.41, "resistivity_times_mean_free_path_along_worst_axis_1e-16_ohm_m2": 7.49, "spin_polarisation_of_current_percent": 16}, "structure": {"cell": {"a": 3.838, "c": 3.878}, "sites": [["Cr", "1a", 0, 0, 0], ["Ru", "1c", 0.5, 0.5, 0], ["Pt", "2e", 0, 0.5, 0.5]], "relaxed_in": "r²SCAN", "starting_structure": "a calculated one from the Alexandria database"}, "ground_state": {"method": "r²SCAN", "program": "dft", "energy_above_hull_meV_per_atom": 126, "magnetic_order": "ferrimagnetic"}, "notes_on_the_results": {"notes": ["The plasma frequency is 5.51 eV in the ab plane and 5.97 along c, with a root mean square of 5.67.", "The resistivity times λ is 7.49 × 10⁻¹⁶ Ω m² in the ab plane and 6.41 along c, with a harmonic mean of 7.09.", "The mean plasma frequency is 4.31 eV for the majority spin and 3.68 eV for the minority spin, which add in squares. In these sums the two spins have 0.74 and 0.27 states per eV and atom, with root-mean-square velocities of 3.70 and 5.26 × 10⁵ m/s. With one relaxation time, the current's spin polarisation is 16%, in favour of the majority spin."]}, "run_times": {"this_property": ["r²SCAN single point with band energies (4 atoms, 3,456 k-points, bands at 135 k-points, spin-polarised): 25 s on 4 vCPUs (AMD EPYC).", "r²SCAN single point with band energies, 2 runs (4 atoms, 3,456 k-points, bands at 320 k-points, spin-polarised): 16 to 17 s each on 16 vCPUs (AMD EPYC).", "BoltzTraP2, band interpolation and Boltzmann transport, 2 runs (4 atoms, 14 bands): 11 s (135 irreducible k-points) and 12 s (320 irreducible k-points) on 4 vCPUs (AMD EPYC).", "Together these used 12 vCPU-minutes."]}}